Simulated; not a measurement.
{"formula": "La3CeO4Cl4", "space_group": "Pmm2", "property": "refractive index and optical absorption", "method": {"name": "r²SCAN+U by independent particles, moved to HSE06's gap, without excitons, local fields, phonons or spin–orbit coupling", "program": "dft", "known_error": "We have no test on magnets, and in our tests on 54 other crystals with direct gaps over 1.2 eV, it missed the refractive index measured below the gap by 3% on average."}, "notes": ["Spin–orbit coupling, which is left out, splits a partly filled f shell, and may change the gap and this spectrum markedly.", "The onsets share the error of HSE06's gap. We have no test on such magnets, and in our tests on 44 magnetic insulators of 3d metals HSE06 missed the measured gap by 0.7 eV on average.", "The remaining notes are on the crystal's structure and ground state.", "In our tests on UO₂, CeO₂ and CeF₃, the gap in r²SCAN+U was about 1 to 3 eV too narrow (against the measured gaps in Chen and Kaltsoyannis, J. Phys. Chem. C 126, 11426, 2022; Lukens et al., Chemical Science, 2023; and Itoh et al., Journal of Luminescence, 2009).", "r²SCAN+U can choose the wrong magnetic order, or give one to a crystal that really has none."], "caution": "Some of these results are doubtful; see the notes after them.", "structure": {"cell": {"a": 4.111, "b": 8.211, "c": 6.937}, "sites": [["La", "1a", 0, 0, 0], ["La", "2h", 0.5, 0.2506, 0.3501], ["Ce", "1b", 0, 0.5, 0.0034], ["O", "1c", 0.5, 0, 0.1753], ["O", "1d", 0.5, 0.5, 0.1728], ["O", "2g", 0, 0.2517, 0.175], ["Cl", "1a", 0, 0, 0.5432], ["Cl", "1b", 0, 0.5, 0.5446], ["Cl", "2h", 0.5, 0.2507, 0.8074]], "relaxed_in": "r²SCAN+U (U = 1 eV on Ce)", "starting_structure": "a guess, made by putting other elements into another crystal's structure, and relaxing or resizing it with learned potentials"}, "values": {"refractive_index_at_long_wavelengths": 1.92, "electronic_permittivity": 3.68, "refractive_index_at_589_nm": 1.94, "refractive_index_at_589_nm_by_polarisation": {"along a": 1.96, "along b": 1.95, "along c": 1.92}, "birefringence_at_long_wavelengths": 0.029, "birefringence_at_589_nm": 0.03, "abbe_number": 51, "onset_of_direct_absorption_at_1_per_μm_eV": 5.69, "onset_above_band_gap_eV": 2.16, "onset_of_direct_absorption_at_10_per_μm_eV": 7.35, "direct_absorption_at_589_nm_per_μm": 0, "efficiency_of_an_ideal_solar_cell_0.5_μm_thick_by_direct_absorption_percent": 0.0}, "ground_state": {"method": "r²SCAN+U", "program": "dft", "energy_above_hull_meV_per_atom": 0, "magnetic_order": "ferromagnetic", "kind_of_order_is_decided_in_this_method": false}, "notes_on_the_results": {"notes": ["Every transition is moved up by 1.91 eV, which makes the least direct gap 3.55 eV, as in HSE06. The band gap in HSE06 is 3.53 eV, and without phonons nothing is absorbed between the two.", "The transition across r²SCAN+U's least direct gap, at Γ, is forbidden or nearly so: its Kane energy 2|p|²/m is under 0.01 eV. No transition at that point up to 3.0 eV higher has a mean Kane energy of 1 eV.", "Direct absorption that is under 1 per μm, but can still matter in a thick piece, begins at the least direct gap of 3.55 eV.", "Some polarisation reaches 1 per μm at 4.85 eV, but from 5.02 to 5.62 eV none does, and only at 6.52 eV do they all. By axis, it is first reached at 4.86 eV along a, 4.85 eV along b and 6.52 eV along c. In between, the strongest absorption falls back to 0.11 per μm, at 5.37 eV.", "The shift exceeds the gap that it corrects, so the strength of the absorption near the edge is uncertain. Where that absorption is strong, the index is uncertain too, even at long wavelengths. In a magnet one shift for all transitions is crude, and those within an ion's own shell, which colour many such crystals, are missing. r²SCAN+U misplaces the f levels of La and Ce, so the transitions from or to them are unreliable.", "A weaker band lies below the main absorption, and the onset at 1 per μm may be either's.", "The remaining notes are on the crystal's structure and ground state.", "The magnetic order is undecided, since the lowest states are too close to rank with confidence.", "The gap depends on the order: in r²SCAN+U and on the same k-points, another state, with opposed spins and no net moment, has a gap that is 0.14 eV wider."]}, "run_times": {"this_property": ["HSE06 single point with band energies (12 atoms, 45 k-points, bands at 7 k-points, spin-polarised): 2.4 min on 16 vCPUs (AMD EPYC).", "r²SCAN+U single point with independent-particle optics, 2 runs (12 atoms, 192 k-points, spin-polarised): 84 s (1 k-point for the optics, 68 empty bands) and 16 min (94 empty bands, k·p interpolation between the k-points) on 16 vCPUs (Intel Xeon).", "Together these used 5.4 vCPU-hours."]}}